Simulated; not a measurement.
{"formula": "CsKPoO3", "space_group": "P-3m1", "property": "refractive index and optical absorption", "method": {"name": "r²SCAN by independent particles, moved to HSE06's gap, without excitons, local fields, phonons or spin–orbit coupling", "program": "dft", "known_error": "In our tests on 54 crystals with direct gaps over 1.2 eV, it missed the refractive index measured below the gap by 3% on average, while Abbe numbers were about a quarter too high, and absorption near the edge was often only half the measured."}, "notes": ["If p, d or f levels of Po form a band edge, spin–orbit coupling mixes them, which can brighten a weak or forbidden transition, though not one that parity forbids.", "Coordinates of k are in the reciprocal axes of the conventional cell.", "The remaining notes are on the crystal's structure and ground state.", "Rough estimates, from structures that learned potentials relaxed, put some other structures of this formula higher, and DFT didn't calculate them.", "Nearly all the compounds of Po from which the hull is built are copies of like elements' compounds, so a missing competing phase is likelier than usual."], "caution": "Some of these results are doubtful; see the notes after them.", "structure": {"cell": {"a": 6.546, "c": 7.533}, "sites": [["Cs", "2d", "1/3", "2/3", 0.1246], ["K", "1a", 0, 0, 0], ["K", "1b", 0, 0, 0.5], ["Po", "2d", "1/3", "2/3", 0.6367], ["O", "6i", 0.1801, 0.8199, 0.7595]], "relaxed_in": "r²SCAN", "starting_structure": "a guess, made by putting other elements into another crystal's structure, with its cell estimated from like compounds, by learned potentials and a fit to DFT's volumes"}, "values": {"refractive_index_at_long_wavelengths": 1.81, "electronic_permittivity": 3.27, "refractive_index_at_589_nm": 1.85, "refractive_index_at_589_nm_by_polarisation": {"across c": 1.89, "along c": 1.78}, "birefringence_at_long_wavelengths": 0.086, "birefringence_at_589_nm": 0.101, "abbe_number": 25, "onset_of_direct_absorption_at_1_per_μm_eV": 4.59, "onset_above_band_gap_eV": 0.2, "onset_of_direct_absorption_at_10_per_μm_eV": 4.68, "direct_absorption_at_589_nm_per_μm": 0, "efficiency_of_an_ideal_solar_cell_0.5_μm_thick_by_direct_absorption_percent": 0.0}, "ground_state": {"method": "r²SCAN", "program": "dft", "energy_above_hull_meV_per_atom": 23, "magnetic_order": "none"}, "notes_on_the_results": {"notes": ["Every transition is moved up by 0.82 eV, which makes the least direct gap 4.59 eV, as in HSE06. The band gap in HSE06 is 4.39 eV, and without phonons nothing is absorbed between the two.", "The transition across r²SCAN's least direct gap, at a point near k = (0.3, 0.33, 0.25), is weak: its Kane energy 2|p|²/m is 0.34 eV, as a mean over polarisations (0.51 across c and 0.00 along c). That is summed over the 2 transitions within about 0.03 eV of the lowest. The first transition at that point whose mean Kane energy is 1 eV or more lies 1.83 eV higher. But absorption is strong just above that gap, so the transition across the least direct gap doesn't describe the edge.", "The polarisations' onsets lie close together: their spread, from where one reaches 1 per μm to where all do, is 0.08 eV.", "Up to 12 eV, the mean ε₂, smoothed by 0.1 eV, has 6 peaks, of which the lowest in energy and the most prominent are 3.1 at 5.0 eV, 3.3 at 6.5 eV, 4.8 at 7.6 eV and 3.2 at 8.7 eV.", "Spin–orbit coupling, which is left out, narrows the least direct gap by 0.14 eV, and may move the onsets by as much.", "The onsets share the error of HSE06's gap. In our tests on crystals other than halides to which it gave 4 to 6 eV, HSE06 missed 14 measured band gaps by 0.4 eV on average, nearly always too narrow, and 28 edges of absorption by as much, either way.", "The remaining notes are on the crystal's structure and ground state.", "Spin–orbit coupling narrows the gap in r²SCAN little, if at all. In our tests on such compounds of Pb, Bi or Po, that gap was typically 20 to 30% narrower than HSE06's, which may itself be too wide."]}, "run_times": {"this_property": ["HSE06 single point with band energies (12 atoms, 18 k-points, bands at 3 k-points): 34 s on 16 vCPUs (Intel Xeon).", "r²SCAN single point with independent-particle optics, 2 runs (12 atoms, 72 k-points): 14 s (1 k-point for the optics, 27 empty bands) and 4.6 min (53 empty bands, k·p interpolation between the k-points) on 4 vCPUs (Intel Xeon).", "Together these used 28 vCPU-minutes."]}}